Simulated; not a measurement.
{"material": "amorphous Ge₃₀Se₃₆Te₃₄", "nominal_atomic_percent": {"Ge": 30.0, "Se": 36.0, "Te": 34.0}, "how_its_cells_were_made": "A learned potential (a NEP) cooled 6 melts of about 100 atoms (starting temperature 1200 K) at 0.7 K/ps, under 0.3 GPa, and another, PET-MAD, annealed them. VASP, in r²SCAN+rVV10 without spin, then relaxed each glass's atoms and volume at 0 K. The melts were cooled under a load, which was chosen to bring six trial glasses near their measured densities. So fast a quench leaves more disorder than a real glass has, and the composition may really crystallise or unmix.", "cell": "Number 4 of 6. One cell's values scatter about the glass's.", "atoms_in_the_cell": {"Ge": 30, "Se": 36, "Te": 34}, "structure": {"method": "A learned potential's quench, last relaxed in r²SCAN+rVV10 by our DFT code.", "cubic_cell_side_angstrom": 14.827, "positions_angstrom": {"Ge": [[14.68, 7.05, 0.5], [5.04, 1.52, 13.13], [2.01, 1.4, 11.38], [8.02, 12.61, 12.74], [5.44, 8.56, 6.13], [1.46, 12.4, 4.27], [6.04, 1.67, 3.73], [6.99, 7.38, 1.22], [6.74, 7.82, 12.15], [8.46, 9.04, 5.47], [0.62, 10.92, 7.59], [10.56, 0.64, 12.2], [2.9, 10.77, 1.3], [2.83, 3.62, 3.83], [14.72, 3.71, 1.63], [10.57, 7.59, 2.46], [4.81, 13.92, 10.5], [9.7, 0.71, 0.89], [13.47, 1.25, 10.07], [4.07, 7.08, 9.59], [7.23, 14.63, 0.71], [1.02, 0.48, 3.37], [12.07, 3.36, 7.35], [0.11, 10.84, 14.12], [5.01, 8.76, 2.26], [11.43, 12.17, 13.43], [5.76, 3.7, 1.23], [0.4, 8.29, 9.26], [7.68, 5.16, 10.06], [12.48, 5.39, 4.17]], "Se": [[5.56, 1.33, 10.81], [2.35, 12.01, 6.4], [7.54, 5.59, 12.39], [4.09, 2.12, 2.2], [12.81, 3.49, 9.6], [0.27, 8.69, 6.89], [14.32, 13.72, 4.3], [6.78, 14.35, 3.1], [10.28, 7.01, 0.19], [6.85, 2.61, 14.22], [5.06, 14.34, 14.39], [11.49, 14.53, 14.22], [6.7, 10.59, 5.89], [7.43, 3.42, 2.89], [1.2, 10.39, 3.03], [11.61, 14.6, 10.26], [4.28, 8.99, 8.19], [3.03, 2.78, 13.06], [7.0, 9.03, 14.15], [1.38, 2.15, 5.0], [12.92, 3.3, 3.13], [11.12, 11.0, 0.58], [7.25, 7.02, 5.78], [4.95, 11.25, 2.27], [8.02, 12.37, 0.27], [1.6, 5.14, 2.5], [14.57, 1.49, 12.16], [8.28, 0.05, 12.05], [2.64, 13.92, 11.53], [9.86, 11.41, 11.84], [14.11, 4.76, 14.46], [2.96, 13.91, 3.22], [3.16, 8.53, 0.67], [2.0, 12.23, 14.51], [4.37, 7.84, 11.82], [4.66, 13.56, 8.17]], "Te": [[10.7, 14.31, 2.95], [9.81, 1.25, 4.94], [12.53, 6.22, 11.83], [13.56, 10.97, 1.58], [12.29, 1.02, 6.27], [10.82, 3.05, 0.49], [0.28, 0.28, 8.29], [9.47, 3.89, 7.1], [6.91, 14.28, 7.21], [4.85, 5.86, 0.33], [5.88, 11.74, 11.57], [13.67, 12.05, 12.21], [10.67, 9.0, 6.82], [12.7, 8.09, 9.88], [3.61, 8.16, 4.42], [0.47, 1.27, 0.99], [5.36, 4.95, 8.9], [5.64, 1.95, 6.25], [7.77, 8.99, 10.03], [4.42, 4.64, 5.45], [9.11, 9.69, 3.02], [1.64, 6.09, 9.73], [8.6, 2.78, 9.45], [13.11, 12.11, 7.79], [11.87, 11.21, 5.51], [9.89, 5.6, 4.01], [12.49, 8.07, 13.93], [9.37, 6.91, 9.14], [1.47, 10.55, 10.04], [2.13, 2.23, 8.93], [13.12, 7.69, 3.13], [10.35, 3.19, 12.58], [13.48, 5.35, 6.54], [0.72, 8.56, 13.04]]}}, "density": {"method": "The volume that VASP's r²SCAN+rVV10 gave after the learned potential's quench.", "known_error": "It was about 4% under the measured density in 32 chalcogenide glasses and films.", "g_per_cm3": 4.77}, "thermal_conductivity": {"method": "Calculated by the harmonic theory of Allen and Feldman, in r²SCAN+rVV10 without spin, by our plane-wave PAW DFT code. That relaxed the cell's atoms again at its volume, to 0.003 eV/Å, and found its force constants by perturbation theory, at 300 eV and Γ. They were interpolated to 4×4×4 wavevectors. The long-ranged forces of the Born charges are left out in this cell, where the filled and empty levels at that k-point, which may be a defect's, lie within 0.5 eV, and the levels there are smeared by 0.05 eV. A mode's diffusivity sums its couplings to the others by the heat flux, and we gave that sum's delta function a Gaussian's standard deviation of 0.34 meV, which is four spacings of the lower half of the modes. The modes have Bose–Einstein statistics, and the structure is frozen at every temperature. Anharmonicity, the long free paths of sound waves, any electrons' heat and a film's interfaces are left out.", "known_error": "It usually reads low, and it failed its check on changes. For about 35 chalcogenide glasses and films at room temperature, it gave a median of about 0.75 of the measured value, and 0.6 to 1.15 for eight in ten. Most bulk selenides read about 0.7, as did Ge₂Sb₂Te₅, the best-measured film, while one laboratory's films and two Te-rich glasses mostly read high. It followed the changes among bulk Ge–Ga–Se glasses, but among like tellurides it did worse than assuming none. Other temperatures are unchecked, and many such glasses soften or crystallise below 600 K.", "at_300_k_w_per_m_k": 0.126, "along_x_y_and_z_at_300_k_w_per_m_k": [0.137, 0.107, 0.134], "by_temperature_w_per_m_k": {"100 K": 0.117, "150 K": 0.122, "200 K": 0.124, "250 K": 0.126, "300 K": 0.126, "400 K": 0.127, "500 K": 0.127, "600 K": 0.127}}, "run_times": ["r²SCAN+rVV10 relaxation, perturbation theory and Allen–Feldman sums in our DFT code (100 atoms): 2,451 s on 16 vCPUs (AMD EPYC)."]}